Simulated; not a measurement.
{"formula": "Cd3In2Se6", "space_group": "R3", "property": "orbital make-up of the electronic states", "method": {"name": "r²SCAN+rVV10, with Löwdin's projections of the states", "program": "our DFT code", "known_error": "In our tests on 61 crystals, our DFT code and VASP agreed within 0.05 eV on a centre and 1 point on a share nine times in ten, but another choice of orbitals often changes a share by 10 to 60% of itself, and typically moves a centre by 0.1 eV, or by 0.3 for an early metal's d and 0.7 for a metal's p."}, "notes": ["Our DFT code projects the states on free atoms' orbitals, made orthogonal by Löwdin's method, and our own script averages over energy, so counts and shares are approximate.", "A shell's centre is the mean energy of the middle 80% of its filled states, over all its element's atoms, and its marks are the means around their 10% and 90% points. Its count includes its share of the bonds, so a formally empty shell has one too.", "In our tests against measurement (in arXiv:1505.05245 and arXiv:2007.11150), r²SCAN put the d states of Zn and Cd 1.6 to 3.2 eV too high.", "Energies are from the valence-band top, and states are counted down to −17 eV. A shell may have gaps between its marks, so its centre is a mean and needn't be a level. Weight in a distant band can pull a mark far out, and the centre too.", "The shares of the highest filled and the lowest empty state are means over any states that are degenerate with them. Those within 0.3 eV can differ, since a flatter band nearby can outweigh that state.", "The rest of the states lies in shells that aren't named, such as most elements' outer s, or in no orbital, as between the atoms. At the lowest empty state it is so large that the named shells are a poor description. Most metals' empty p shells aren't projected on, so their neighbours' counts and shares take in part of that weight.", "These states are calculated without spin–orbit coupling, which would split In 5p and Se 4p.", "The remaining notes are on the crystal's structure and ground state.", "The gap in r²SCAN+rVV10 is typically 20 to 30% too narrow, by our tests."], "values": {"filled_shells": {"Cd 4d": {"electrons_per_atom": 10.0, "centre_eV": -7.79, "lower_mark_eV": -8.0, "upper_mark_eV": -7.5}, "In 5s": {"electrons_per_atom": 1.0, "centre_eV": -5.94, "lower_mark_eV": -12.6, "upper_mark_eV": -4.0}, "In 5p": {"electrons_per_atom": 1.6, "centre_eV": null, "lower_mark_eV": null, "upper_mark_eV": -1.5}, "Se 4p": {"electrons_per_atom": 4.8, "centre_eV": -2.01, "lower_mark_eV": -4.7, "upper_mark_eV": -0.6}}, "shares_within_0.3_eV_of_the_valence_band_top_percent": {"Se 4p": 92, "Cd 4d": 3, "the rest": 4}, "shares_within_0.3_eV_of_the_conduction_band_bottom_percent": {"Se 4p": 34, "In 5s": 31, "In 5p": 1, "the rest": 34}, "shares_of_the_highest_filled_state_percent": {"Se 4p": 94, "Cd 4d": 4, "the rest": 2}, "shares_of_the_lowest_empty_state_percent": {"In 5s": 31, "Se 4p": 27, "the rest": 41}}, "structure": {"cell": {"a": 7.308, "c": 20.548}, "sites": [["Cd", "9b", 0.0021, 0.3068, 0], ["In", "3a", 0, 0, 0.1659], ["In", "3a", 0, 0, 0.4987], ["Se", "3a", 0, 0, 0.2927], ["Se", "3a", 0, 0, 0.6258], ["Se", "3a", 0, 0, 0.9389], ["Se", "9b", 0.0156, 0.3498, 0.4617]], "relaxed_in": "r²SCAN+rVV10", "starting_structure": "a calculated one from the Materials Project"}, "ground_state": {"method": "r²SCAN+rVV10", "program": "our DFT code", "energy_above_hull_meV_per_atom": 21, "magnetic_order": "none"}, "notes_on_the_results": {"notes": ["Part of In 5p lies far down, among the s bands, which pull its lower mark down to −12.5 eV, and can pull its centre too, which comes out at −5.16 eV, so neither is given as a value."]}, "run_times": {"this_property": ["Our DFT code, r²SCAN+rVV10 single point with density of states (11 atoms, 4×4×4 k-mesh, 9×9×9 k-mesh for the density of states): 26 s on 16 vCPUs (AMD EPYC)."]}}